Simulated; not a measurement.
{"formula": "CaIr2Ga3", "space_group": "Cmcm", "property": "relaxed structure and formation energy", "method": {"name": "r²SCAN", "program": "our DFT code", "known_error": "On alloys and other crystals with few anions or none in our tests, it missed measured formation enthalpies by 0.05 eV per atom and volumes by 1.5% on average. Its competing phases and elements may have used any of our builds. Put on one zero, their energies agreed within 0.13 meV per atom in nine of ten, but about one magnetic run in fifty ended in another state."}, "notes": ["A learned potential took the relaxation's first steps, and DFT finished it. No distortion of lower symmetry was looked for, except any that an order of spins or orbitals brings, so the crystal may be unstable against one.", "The values with spin–orbit coupling rest on a further run, with no atom moved. All the others leave it out. In our tests on six compounds, our DFT code and VASP differed by 0.01 eV per atom on average in the coupling's effect on the formation energy.", "The hull is built from a list of measured and predicted phases of these elements, in the same method. Most of those were relaxed by a learned potential and then loosely by DFT, which in a few left the potential's cell as it was.", "In our tests the cohesive energies of 22 transition metals missed by 0.4 eV per atom on average, and a compound carries its elements' errors in proportion.", "The states at the Fermi level are averaged over about 0.1 eV.", "A label such as Ga1 counts that element's sites, in the structure's order.", "The formation energy is relative to fcc Ca, fcc Ir and α-Ga.", "Our list of phases has no other structure of this formula, so none was compared."], "structure": {"cell": {"a": 9.643, "b": 7.88, "c": 5.645}, "sites": [["Ca", "4c", 0, 0.1493, 0.25], ["Ir", "8e", 0.2866, 0, 0], ["Ga", "4c", 0, 0.5371, 0.25], ["Ga", "8g", 0.1787, 0.7784, 0.25]], "relaxed_in": "r²SCAN", "before_relaxation": {"source": "a calculated one from the Open Quantum Materials Database", "space_group": "Cmcm", "cell": {"a": 9.636, "b": 7.989, "c": 5.688}, "sites": [["Ca", "4c", 0, 0.1444, 0.25], ["Ir", "8e", 0.284, 0, 0], ["Ga", "4c", 0, 0.5273, 0.25], ["Ga", "8g", 0.176, 0.7775, 0.25]]}}, "values": {"formation_energy_eV_per_atom": -0.629, "energy_above_hull_meV_per_atom": 11, "cohesive_energy_eV_per_atom": 4.77, "band_gap_eV": 0.0, "states_at_fermi_level_per_eV_per_atom": 0.42, "unenhanced_sommerfeld_coefficient_mJ_per_K2_per_mol_of_atoms": 0.99, "density_g_per_cm3": 9.81, "volume_Å3_per_atom": 17.87, "magnetic_order": "none", "formation_energy_with_spin_orbit_eV_per_atom": -0.611, "band_gap_with_spin_orbit_eV": 0.0, "states_at_fermi_level_with_spin_orbit_per_eV_per_atom": 0.43, "dimensions_of_bonding": 3, "is_polar": false, "nearest_neighbours_Å": {"Ir–Ga": 2.47, "Ca–Ga": 3.06}, "neighbours": {"Ca": "9 Ga at 3.06 to 3.39 Å, 4 Ir at 3.32 Å and 2 Ca at 3.68 Å", "Ir": "6 Ga (2 at 2.47, 2 at 2.51 and 2 at 2.63 Å), 2 Ir at 2.82 Å and 2 Ca at 3.32 Å", "Ga1": "4 Ir at 2.51 Å, 4 Ga (2 at 2.57 and 2 at 2.88 Å) and 1 Ca at 3.06 Å", "Ga2": "4 Ir (2 at 2.47 and 2 at 2.63 Å), 1 Ga at 2.57 Å and 4 Ca (1 at 3.26, 2 at 3.36 and 1 at 3.39 Å) [2 more Ga at 3.17 Å]"}, "lowest_mixture_of_other_formulas": [{"formula": "Ca2Ir3Ga5", "space_group": "Ibam", "share_of_atoms": 0.625, "formation_energy_eV_per_atom": -0.667, "structure_is_by_analogy": true}, {"formula": "CaIr2Ga2", "space_group": "P4/nmm", "share_of_atoms": 0.208, "formation_energy_eV_per_atom": -0.661, "structure_is_from": "OQMD"}, {"formula": "Ir3Ga5", "space_group": "P-4n2", "share_of_atoms": 0.167, "formation_energy_eV_per_atom": -0.517, "structure_is_from": "the Materials Project"}], "energy_above_that_mixture_meV_per_atom": 11}, "notes_on_the_results": {"notes": ["The relaxed crystal is itself among the listed phases, one built by analogy with a form of CaCo₂Ga₃.", "No lower state came from starting with parallel spins."]}, "run_times": {"relaxation_and_ground_state": ["The learned potential PET-MAD, first guess at the structure, which DFT may not use (12 atoms): 12 s on 4 vCPUs (AMD EPYC).", "Our DFT code, r²SCAN single point, 4 runs (12 atoms): from 13 s (48 k-points, spin-polarised) to 25 s (160 k-points, spin-polarised, light settings) on 4 vCPUs (AMD EPYC), summing to 75 s.", "Our DFT code, r²SCAN single point (12 atoms, 420 k-points): 9 s on 16 vCPUs (AMD EPYC).", "Our DFT code, r²SCAN relaxation (12 atoms, 180 k-points, 6 steps): 15 s on 16 vCPUs (AMD EPYC).", "Our DFT code, r²SCAN single point with band energies (12 atoms, 200 k-points, bands at 197 k-points): 12 s on 16 vCPUs (AMD EPYC).", "Our DFT code, r²SCAN single point with density of states (12 atoms, 105 k-points, 840-point k-mesh for the density of states): 13 s on 16 vCPUs (AMD EPYC).", "Our DFT code, r²SCAN+SOC single point with density of states (12 atoms, 105 k-points, 840-point k-mesh for the density of states): 45 s on 16 vCPUs (AMD EPYC).", "Together these used 31 vCPU-minutes."]}}